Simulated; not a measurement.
{"material": "amorphous Sb₃₈Se₆₂", "nominal_atomic_percent": {"Sb": 38.0, "Se": 62.0}, "how_its_cells_were_made": "A learned potential (a NEP) cooled 6 melts of about 100 atoms (starting temperature 1200 K) at 0.7 to 2.1 K/ps, under 0.3 GPa, and another, PET-MAD, annealed them. VASP, in r²SCAN+rVV10 without spin, then relaxed each glass's atoms and volume at 0 K. The melts were cooled under a load, which was chosen to bring six trial glasses near their measured densities. So fast a quench leaves more disorder than a real glass has, and the composition may really crystallise or unmix.", "cell": "Number 1 of 6. One cell's values scatter about the glass's.", "atoms_in_the_cell": {"Sb": 38, "Se": 62}, "structure": {"method": "A learned potential's quench, last relaxed in r²SCAN+rVV10 by our DFT code.", "cubic_cell_side_angstrom": 14.418, "positions_angstrom": {"Sb": [[11.96, 8.07, 9.36], [9.51, 4.17, 13.94], [8.88, 4.33, 10.08], [1.24, 8.31, 9.0], [9.82, 13.43, 5.08], [5.38, 8.09, 9.93], [10.0, 11.49, 1.57], [13.66, 14.21, 9.27], [11.08, 11.21, 12.28], [4.68, 1.55, 13.85], [5.9, 5.31, 12.79], [2.05, 5.07, 12.66], [13.03, 14.09, 3.69], [3.33, 8.44, 0.64], [0.86, 7.33, 5.15], [9.46, 0.99, 8.0], [4.9, 12.9, 8.95], [9.0, 9.23, 4.48], [4.06, 4.21, 7.08], [13.97, 4.05, 10.05], [11.03, 11.61, 8.43], [11.91, 7.26, 2.97], [6.53, 1.81, 2.59], [4.81, 13.76, 5.05], [2.95, 4.52, 3.55], [1.71, 1.09, 11.75], [10.34, 0.23, 0.93], [13.97, 8.72, 13.08], [14.09, 11.03, 6.21], [6.88, 5.79, 2.21], [7.86, 14.32, 11.32], [1.33, 0.52, 6.02], [2.36, 12.24, 1.04], [14.1, 5.33, 0.79], [10.96, 4.33, 6.91], [5.45, 11.1, 12.23], [6.71, 6.95, 6.68], [5.31, 10.84, 2.81]], "Se": [[3.02, 7.14, 3.64], [8.8, 3.12, 6.33], [0.97, 12.7, 4.46], [10.49, 5.35, 11.84], [7.11, 12.04, 10.18], [2.63, 10.49, 13.49], [7.13, 8.97, 8.21], [1.17, 12.98, 8.06], [1.95, 5.13, 10.06], [8.84, 11.62, 13.55], [9.58, 8.94, 1.91], [11.38, 8.81, 13.31], [5.4, 11.79, 6.63], [11.17, 2.71, 9.05], [7.03, 0.73, 4.97], [5.25, 4.12, 4.7], [9.93, 10.06, 10.22], [7.18, 1.34, 9.25], [0.61, 1.99, 8.81], [4.91, 14.28, 11.95], [8.88, 12.0, 7.06], [6.72, 8.81, 12.0], [10.34, 13.93, 10.32], [4.14, 6.85, 7.13], [13.74, 6.18, 12.5], [12.17, 0.02, 6.21], [0.02, 13.57, 11.7], [2.65, 10.28, 2.81], [12.73, 11.32, 0.68], [8.21, 6.46, 0.04], [13.9, 6.68, 7.98], [7.47, 3.1, 12.71], [5.88, 9.18, 0.9], [4.84, 12.92, 1.23], [3.78, 0.88, 6.86], [14.38, 1.89, 3.14], [11.49, 9.26, 7.13], [13.29, 13.52, 1.01], [9.95, 6.63, 4.55], [3.79, 10.82, 10.15], [1.86, 9.66, 6.76], [4.18, 3.36, 11.97], [14.24, 2.86, 12.37], [6.51, 8.44, 4.51], [8.42, 3.6, 2.48], [6.41, 5.6, 10.09], [13.87, 9.31, 4.12], [2.16, 0.98, 14.32], [10.95, 1.86, 13.52], [10.94, 1.35, 3.14], [3.52, 7.26, 12.5], [7.74, 0.27, 0.87], [2.18, 1.22, 3.41], [0.09, 7.89, 1.12], [7.99, 11.9, 3.22], [11.55, 5.0, 1.37], [11.55, 11.71, 3.99], [13.89, 9.91, 10.02], [9.79, 6.17, 8.36], [13.79, 5.46, 3.71], [1.75, 4.2, 6.0], [4.79, 4.72, 1.1]]}}, "density": {"method": "The volume that VASP's r²SCAN+rVV10 gave after the learned potential's quench.", "known_error": "It was about 4% under the measured density in 32 chalcogenide glasses and films.", "g_per_cm3": 5.28}, "thermal_conductivity": {"method": "Calculated by the harmonic theory of Allen and Feldman, in r²SCAN+rVV10 without spin, by our plane-wave PAW DFT code. That relaxed the cell's atoms again at its volume, to 0.003 eV/Å, and found its force constants by perturbation theory, at 300 eV and Γ. They were interpolated to 4×4×4 wavevectors. The long-ranged forces of the Born charges are left out in this cell, where the filled and empty levels at that k-point, which may be a defect's, lie within 0.5 eV, and the levels there are smeared by 0.05 eV. A mode's diffusivity sums its couplings to the others by the heat flux, and we gave that sum's delta function a Gaussian's standard deviation of 0.33 meV, which is four spacings of the lower half of the modes. The modes have Bose–Einstein statistics, and the structure is frozen at every temperature. Anharmonicity, the long free paths of sound waves, any electrons' heat and a film's interfaces are left out.", "known_error": "It usually reads low, and it failed its check on changes. For about 35 chalcogenide glasses and films at room temperature, it gave a median of about 0.75 of the measured value, and 0.6 to 1.15 for eight in ten. Most bulk selenides read about 0.7, as did Ge₂Sb₂Te₅, the best-measured film, while one laboratory's films and two Te-rich glasses mostly read high. It followed the changes among bulk Ge–Ga–Se glasses, but among like tellurides it did worse than assuming none. Other temperatures are unchecked, and many such glasses soften or crystallise below 600 K.", "at_300_k_w_per_m_k": 0.177, "along_x_y_and_z_at_300_k_w_per_m_k": [0.165, 0.184, 0.183], "by_temperature_w_per_m_k": {"100 K": 0.159, "150 K": 0.17, "200 K": 0.174, "250 K": 0.176, "300 K": 0.177, "400 K": 0.179, "500 K": 0.179, "600 K": 0.179}}, "notes_on_the_results": {"remarks": ["3 of the 6 melts showed Bragg peaks at first, and ended amorphous only when cooled again, faster."]}, "run_times": ["r²SCAN+rVV10 relaxation, perturbation theory and Allen–Feldman sums in our DFT code (100 atoms): 1,113 s on 16 vCPUs (AMD EPYC)."]}